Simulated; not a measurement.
{"material": "Pm-3m Fe₄N(111) on P6₃/mmc Tl(0001)", "family": "joints between two conductors", "design": {"substrate": "Tl", "film": "Fe4N", "fit": 1}, "method": "One abrupt interface between two stoichiometric slabs in vacuum, at 0 K, with the film strained to the substrate. Indices are on the axes of each space group's standard setting. Each crystal was relaxed beforehand in r²SCAN+rVV10 in VASP. The learned potential PET-MAD ranked its faces and endings, and with D3 chose the arrangement, and but for magnetic metals and some other magnets set the film's thinning and inner displacements and each slab's far face, which DFT holds as they are. r²SCAN+rVV10 in our DFT code (PAW, 480 eV, dipole correction) relaxed up to 6 Å on each side of the interface, and the same atoms of each slab alone, for up to three pairs of endings. The values are those of the pair with the highest work of separation less the cost of its two cuts, which is the potential's less what the bare slabs gain in DFT.", "check_against_measurements": {"summary": "The works were compared with published values for 30 pairs. The 6 pairs of solid elements, whose values rest on estimated surface energies, were 0.27 J/m² off (root mean square), but the 24 of a metal on a carbide, nitride or boride, mostly measured as liquid drops and then raised by 28% (the median by which the solid metals' calculated surface energies exceed their liquids' measured surface tensions), were 1.3 J/m² too high on average, and their differences hardly beat predicting none (1.15 against 1.26 J/m²). The work functions of 41 faces, nearly all of elements, were 0.31 eV off, and 0.11 eV too low on average. Works between other compounds, and the distance, are unchecked. About a fifth of the library was added after this comparison: most of its magnets, ordered alloys and semimetals, every crystal of over 24 atoms, and those with Pr, Nd or a noble gas.", "properties": {"work of separation": {"bar": "missed, with an error in a change of 1.18 J/m², against a bar of 0.45 and 1.44 for predicting no change", "least_change_taken_as_resolved": "1.45 J/m²"}, "contact potential": {"bar": "missed, with an error in a change of 0.41 eV, against a bar of 0.30 and 0.82 for predicting no change", "least_change_taken_as_resolved": "0.45 eV"}}}, "warnings": ["r²SCAN often makes a magnetic metal's moments too large, as it may Fe₄N's.", "Nothing tests how far the two crystals would react in time, or whether this interface could be grown. Other faces, endings or oxygen contents can give very different values."], "caution": "Some of these results are doubtful; see the notes after them.", "substrate": {"formula": "Tl", "space_group": "P6_3/mmc", "lattice_lengths_A": [3.499, 3.499, 5.533], "face": "(0001)", "cells_in_the_ending": 1, "outer_planes_before_relaxing": "Tl, Tl at 2.8 Å", "bare_work_function_eV": 3.72}, "film": {"formula": "Fe4N", "space_group": "Pm-3m", "lattice_lengths_A": [3.789, 3.789, 3.789], "face": "(111)", "cells_in_the_ending": 1, "outer_planes_before_relaxing": "Fe₄, N at 1.1 Å, Fe₄ at 2.2 Å", "on_the_relaxed_bare_face": "each element's outermost atom lies at a depth of 0.0 Å for Fe and 1.1 Å for N", "note": "The lattice lengths are the unstrained crystal's, and the bare levels the strained film's.", "bare_work_function_eV": 4.78}, "fit": "3 cells of Fe₄N(111) on 7 of Tl(0001), with [11-2] along [5-4-10], in 74.2 Å² and 125 atoms; the film is strained by −0.3% and −0.3% in the plane and +0.3% along its normal", "values": {"work_of_separation_J_per_m2": 2.02, "shortest_distance_across_A": 2.7, "contact_potential_eV": 1.06}, "standard_errors": {}, "definitions": {"work_of_separation_J_per_m2": "The energy to part the interface into two relaxed slabs, with the film still strained.", "shortest_distance_across_A": "The shortest distance between an atom of the substrate and one of the film.", "contact_potential_eV": "The film's work function less the substrate's, on the bare faces that join."}, "search": ["the learned potential PET-MAD, with D3's dispersion, relaxed 32 placings of 2 pairs of endings, and has a work of separation of 2.37 J/m² for this one", "Tl ends, before relaxing and in one cell of its face, in Tl, Tl at 2.8 Å", "Fe₄N ends, before relaxing and in one cell of its face, in Fe₄, N at 1.1 Å, Fe₄ at 2.2 Å", "the potential has no spin, and was given Cr in place of Fe", "in the search, magnetic Fe₄N kept its bulk's structure throughout"], "other_endings": ["in the same DFT with Fe₄N ending in N, Fe₄ at 1.1 Å, N at 2.2 Å, which ranks 0.50 J/m² behind: contact potential +1.96 eV and work of separation 1.52 J/m², with a bare work function of 5.68 eV for Fe₄N and N–Tl nearest across (its joined cell's furthest atom, of Tl, moved 0.56 Å; less sure, for a rearranged bare slab)"], "bonding": "shortest distance across 2.70 Å (Fe–Tl, the film's atom first); contacts within 1.17 times their covalent radii and 0.7 Å of both atoms' shortest: Fe–Tl 26.9 per nm² at 2.70–3.22 Å", "magnetism": ["bulk Fe₄N is ferromagnetic, with 2.7 to 3.1 µB on Fe and 10.9 µB for each formula unit, which came lowest from 6 collinear starts in VASP's r²SCAN before it was relaxed, by 132 meV for each magnetic atom; longer and non-collinear orders weren't tried, and the real crystal's may differ", "in our DFT code's spheres, which differ from VASP's, its magnetic atoms nearest the interface have 2.6 to 3.1 µB on Fe, against 2.7 to 3.1 µB on Fe at the bare face; inside the slab they have 2.5 to 3.1 µB on Fe", "with spins started as in the bulk, the joined cell has 199.1 µB, and its parts 201.0"], "moments_of_the_structures_atoms_bohr_magnetons": [-0.0, 0.01, 0.01, 0.01, -0.02, 0.0, 0.01, 0.01, -0.0, -0.02, 0.0, 0.0, 0.01, 0.01, -0.01, 0.0, 0.01, 0.01, 0.01, -0.02, 0.01, 0.01, 0.01, 0.01, -0.01, 0.01, 0.01, 0.01, 0.01, -0.03, -0.0, 0.0, 0.01, 0.0, -0.0, 0.16, 3.24, 2.61, 2.61, 2.61, 0.1, 3.11, 2.54, 2.54, 2.54, 0.07, 3.11, 2.5, 2.5, 2.51, 0.07, 3.11, 2.47, 2.51, 2.52, 0.07, 3.08, 2.5, 2.43, 2.44, 0.03, 3.06, 2.68, 2.6, 2.61, 0.16, 3.24, 2.61, 2.62, 2.61, 0.1, 3.11, 2.54, 2.54, 2.53, 0.07, 3.11, 2.51, 2.5, 2.5, 0.07, 3.11, 2.51, 2.48, 2.47, 0.07, 3.04, 2.49, 2.5, 2.49, 0.04, 3.03, 2.69, 2.66, 2.59, 0.16, 3.24, 2.61, 2.62, 2.61, 0.1, 3.11, 2.54, 2.54, 2.54, 0.08, 3.11, 2.51, 2.52, 2.5, 0.07, 3.12, 2.5, 2.45, 2.5, 0.07, 3.07, 2.49, 2.46, 2.5, 0.01, 3.05, 2.63, 2.67, 2.72], "structure": {"cell_A": [[-1.749, 9.09, 0.0], [-6.998, -6.06, 0.0], [0.0, 0.0, 40.32]], "symbols": "Tl Tl Tl Tl Tl Tl Tl Tl Tl Tl Tl Tl Tl Tl Tl Tl Tl Tl Tl Tl Tl Tl Tl Tl Tl Tl Tl Tl Tl Tl Tl Tl Tl Tl Tl N Fe Fe Fe Fe N Fe Fe Fe Fe N Fe Fe Fe Fe N Fe Fe Fe Fe N Fe Fe Fe Fe N Fe Fe Fe Fe N Fe Fe Fe Fe N Fe Fe Fe Fe N Fe Fe Fe Fe N Fe Fe Fe Fe N Fe Fe Fe Fe N Fe Fe Fe Fe N Fe Fe Fe Fe N Fe Fe Fe Fe N Fe Fe Fe Fe N Fe Fe Fe Fe N Fe Fe Fe Fe N Fe Fe Fe Fe", "substrate_atoms": 35, "positions_from_the_learned_potential_A": [[-3.5, -2.02, 7.29], [-5.25, -1.01, 10.1], [-3.5, -2.02, 12.86], [-5.26, -2.62, 15.69], [-5.7, 5.23, 18.35], [-5.25, 1.01, 7.29], [-7.0, 2.02, 10.1], [-5.25, 1.01, 12.86], [-6.98, 0.33, 15.78], [-5.52, -0.8, 18.47], [-1.75, 1.01, 7.29], [-3.5, 2.02, 10.1], [-1.75, 1.01, 12.86], [-3.44, 0.32, 15.8], [-1.85, -0.85, 18.47], [-3.5, 4.04, 7.29], [-5.25, 5.05, 10.1], [-3.5, 4.04, 12.86], [-5.17, 3.3, 15.74], [-3.9, 2.05, 18.5], [-7.0, 4.04, 7.29], [-7.0, -4.04, 10.1], [-7.0, 4.04, 12.86], [-6.92, -5.72, 15.83], [-7.32, 2.06, 18.5], [-7.0, -2.02, 7.29], [-1.75, 5.05, 10.1], [-7.0, -2.02, 12.86], [-1.7, 3.32, 15.73], [-7.39, -3.85, 18.5], [-1.75, 7.07, 7.29], [-1.75, -1.01, 10.1], [-1.75, 7.07, 12.86], [-3.46, 6.38, 15.76], [-2.01, 5.08, 18.42], [-7.68, 3.13, 33.03], [-3.01, 7.17, 31.93], [-6.51, 4.14, 31.93], [-0.39, 0.6, 31.93], [-7.38, 1.61, 31.93], [-1.84, 1.11, 30.83], [-7.68, 3.13, 29.74], [-4.18, 6.16, 29.74], [-1.55, 6.66, 29.74], [-1.55, -0.41, 29.74], [-3.01, 7.17, 28.64], [-1.84, 1.11, 27.54], [-1.84, 8.18, 27.54], [-2.72, -1.42, 27.54], [-6.22, -4.45, 27.54], [-7.68, 3.13, 26.45], [-3.01, 7.17, 25.35], [-6.51, 4.14, 25.35], [-0.39, 0.6, 25.35], [-7.38, 1.61, 25.35], [-1.84, 1.11, 24.25], [-7.68, 3.13, 23.15], [-4.18, 6.16, 23.15], [-1.55, 6.66, 23.15], [-1.55, -0.41, 23.15], [-3.01, 7.17, 22.06], [-1.84, 1.11, 20.96], [-1.84, 8.18, 20.96], [-2.72, -1.42, 20.96], [-6.22, -4.45, 20.96], [-2.43, 4.14, 33.03], [-4.76, 2.12, 31.93], [-1.26, 5.15, 31.93], [-3.89, 4.64, 31.93], [-2.14, 2.62, 31.93], [-5.34, 5.15, 30.83], [-2.43, 4.14, 29.74], [-5.93, 1.11, 29.74], [-3.3, 1.61, 29.74], [-5.05, 3.63, 29.74], [-4.76, 2.12, 28.64], [-5.34, 5.15, 27.54], [-3.59, 3.13, 27.54], [-6.22, 2.62, 27.54], [-2.72, 5.65, 27.54], [-2.43, 4.14, 26.45], [-4.76, 2.12, 25.35], [-1.26, 5.15, 25.35], [-3.89, 4.64, 25.35], [-2.14, 2.62, 25.35], [-5.34, 5.15, 24.25], [-2.43, 4.14, 23.15], [-5.93, 1.11, 23.15], [-3.3, 1.61, 23.15], [-5.05, 3.63, 23.15], [-4.76, 2.12, 22.06], [-5.34, 5.15, 20.96], [-3.59, 3.13, 20.96], [-6.22, 2.62, 20.96], [-2.72, 5.65, 20.96], [-4.18, -0.91, 33.03], [-6.51, -2.93, 31.93], [-3.01, 0.1, 31.93], [-5.64, -0.41, 31.93], [-3.89, -2.43, 31.93], [-7.09, 0.1, 30.83], [-4.18, -0.91, 29.74], [-0.68, 2.12, 29.74], [-5.05, -3.44, 29.74], [-6.8, -1.42, 29.74], [-6.51, -2.93, 28.64], [-7.09, 0.1, 27.54], [-5.34, -1.92, 27.54], [-0.97, 3.63, 27.54], [-4.47, 0.6, 27.54], [-4.18, -0.91, 26.45], [-6.51, -2.93, 25.35], [-3.01, 0.1, 25.35], [-5.64, -0.41, 25.35], [-3.89, -2.43, 25.35], [-7.09, 0.1, 24.25], [-4.18, -0.91, 23.15], [-0.68, 2.12, 23.15], [-5.05, -3.44, 23.15], [-6.8, -1.42, 23.15], [-6.51, -2.93, 22.06], [-7.09, 0.1, 20.96], [-5.34, -1.92, 20.96], [-0.97, 3.63, 20.96], [-4.47, 0.6, 20.96]], "relaxed_positions_A": [[-3.5, -2.02, 7.29], [-5.25, -1.01, 10.1], [-3.5, -2.02, 12.86], [-5.48, -3.23, 15.72], [-5.91, 4.68, 18.5], [-5.25, 1.01, 7.29], [-7.0, 2.02, 10.1], [-5.25, 1.01, 12.86], [-7.28, -0.13, 15.69], [-5.84, -1.33, 18.34], [-1.75, 1.01, 7.29], [-3.5, 2.02, 10.1], [-1.75, 1.01, 12.86], [-3.7, -0.17, 15.72], [-2.26, -1.36, 18.53], [-3.5, 4.04, 7.29], [-5.25, 5.05, 10.1], [-3.5, 4.04, 12.86], [-5.47, 2.85, 15.76], [-4.06, 1.62, 18.46], [-7.0, 4.04, 7.29], [-7.0, -4.04, 10.1], [-7.0, 4.04, 12.86], [-7.21, -6.24, 15.75], [-7.58, 1.57, 18.48], [-7.0, -2.02, 7.29], [-1.75, 5.05, 10.1], [-7.0, -2.02, 12.86], [-1.99, 2.89, 15.7], [-7.55, -4.45, 18.41], [-1.75, 7.07, 7.29], [-1.75, -1.01, 10.1], [-1.75, 7.07, 12.86], [-3.77, 5.89, 15.81], [-2.42, 4.57, 18.47], [-7.66, 2.75, 32.88], [-3.0, 6.79, 31.78], [-6.5, 3.76, 31.78], [-0.38, 0.23, 31.78], [-7.37, 1.24, 31.78], [-1.83, 0.73, 30.69], [-7.66, 2.75, 29.59], [-4.17, 5.78, 29.59], [-1.54, 6.29, 29.59], [-1.54, -0.78, 29.59], [-3.0, 6.79, 28.49], [-1.83, 0.73, 27.39], [-1.83, 7.8, 27.39], [-2.71, -1.79, 27.39], [-6.21, -4.82, 27.39], [-7.66, 2.75, 26.3], [-2.97, 6.82, 25.26], [-6.5, 3.78, 25.23], [-0.36, 0.29, 25.2], [-7.31, 1.23, 25.22], [-1.82, 0.76, 24.1], [-7.56, 2.85, 23.08], [-4.04, 5.76, 23.15], [-1.48, 6.42, 23.1], [-1.48, -0.8, 23.11], [-2.92, 6.82, 21.94], [-1.82, 0.71, 20.84], [-1.71, 8.05, 21.05], [-2.82, -1.81, 21.14], [-5.99, -4.88, 20.79], [-2.42, 3.76, 32.88], [-4.75, 1.74, 31.78], [-1.25, 4.77, 31.78], [-3.87, 4.27, 31.78], [-2.12, 2.25, 31.78], [-5.33, 4.77, 30.69], [-2.42, 3.76, 29.59], [-5.92, 0.73, 29.59], [-3.29, 1.24, 29.59], [-5.04, 3.26, 29.59], [-4.75, 1.74, 28.49], [-5.33, 4.77, 27.39], [-3.58, 2.75, 27.39], [-6.21, 2.25, 27.39], [-2.71, 5.28, 27.39], [-2.42, 3.76, 26.3], [-4.75, 1.69, 25.2], [-1.28, 4.78, 25.18], [-3.9, 4.25, 25.25], [-2.16, 2.25, 25.18], [-5.33, 4.76, 24.12], [-2.39, 3.72, 23.07], [-5.91, 0.72, 22.96], [-3.34, 1.09, 23.01], [-4.98, 3.19, 23.06], [-4.7, 1.71, 21.84], [-5.1, 4.74, 21.12], [-3.31, 2.74, 20.97], [-6.13, 2.39, 20.74], [-2.4, 5.2, 21.11], [-4.17, -1.29, 32.88], [-6.5, -3.31, 31.78], [-3.0, -0.28, 31.78], [-5.62, -0.78, 31.78], [-3.87, -2.8, 31.78], [-7.08, -0.28, 30.69], [-4.17, -1.29, 29.59], [-0.67, 1.74, 29.59], [-5.04, -3.81, 29.59], [-6.79, -1.79, 29.59], [-6.5, -3.31, 28.49], [-7.08, -0.28, 27.39], [-5.33, -2.3, 27.39], [-0.96, 3.26, 27.39], [-4.46, 0.23, 27.39], [-4.17, -1.29, 26.3], [-6.54, -3.29, 25.12], [-2.97, -0.29, 25.22], [-5.65, -0.86, 25.2], [-3.87, -2.83, 25.23], [-7.05, -0.3, 24.1], [-4.23, -1.34, 23.1], [-0.72, 1.73, 22.84], [-5.04, -3.77, 23.0], [-6.9, -1.79, 22.87], [-6.47, -3.32, 21.8], [-6.99, -0.23, 20.83], [-5.18, -2.3, 20.78], [-0.91, 3.33, 20.61], [-4.5, 0.07, 20.79]], "largest_force_eV_per_A": 0.061}, "notes_on_the_results": {"warnings": ["The joined cell has rearranged, moving an atom of Tl in Tl by 2.6 Å, and another search could end elsewhere.", "Alone, the slab of Tl has rearranged, moving an atom of Tl by 1.9 Å, much as in the joined cell. Its bare levels are that slab's, and the work is measured against it."]}, "run_times": ["structure search with the learned potential PET-MAD and D3 (125 atoms): 185 s on 16 vCPUs (AMD EPYC).", "r²SCAN+rVV10 relaxation of a slab in our DFT code, 7 runs (35 to 125 atoms): 53 to 2,302 s each on 16 vCPUs (AMD EPYC, Intel Xeon).", "r²SCAN+rVV10 single point of a slab in our DFT code, 2 runs (125 atoms): 615 to 643 s each on 60 vCPUs (AMD EPYC, Intel Xeon).", "r²SCAN+rVV10 single point of a slab in our DFT code, 3 runs (35 to 90 atoms): 23 to 338 s each on 16 vCPUs (AMD EPYC)."]}